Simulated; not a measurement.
{"material": "amorphous SiO₂/largely crystalline HfO₂ with an oxide layer of 50% Eu and 50% Rb", "family": "dipole layers between amorphous silica and largely crystalline hafnia", "design": {"dopant": "Eu", "codopant": "Rb", "share": 50}, "added_cations_1e14_per_cm2": {"Eu": 3.63, "Rb": 3.63}, "method": "Learned potentials made this structure. NEP89 quenched the two films, and PET-MAD relaxed them, and then, with every mass set to 25 u, melted the middle of the stack at 5000 K, held it at 3200 K for 4.5 ps, cooled it to 1400 K in 9 ps and then to 100 K, and relaxed it. r²SCAN in VASP at 420 eV (PAW, Γ point, dipole correction) then relaxed it for up to 12 steps, towards 0.12 eV/Å. Atoms tagged 0 stayed where the potentials put them, and those tagged 2 moved as one body. A threshold shift is the vacuum step of a blank, which is the same stack with a layer of HfO₂, less this stack's. The learned potential is poor for open 4f shells, so it melted Y in place of Eu, and only the DFT relaxation tells the two apart. There Eu is trivalent, with its 4f electrons held in the core, so their levels are left out of the gap. Our DFT code has no PAW file of Eu, Gd or Yb with 4f in the core, so VASP calculated these cells. The undoped ones are our DFT code's.", "check_against_measurements": "This method missed its check: for six elements, differences between mean shifts were 0.32 V off, where 0.25 was allowed and predicting no change gives 0.44. That supports a large change's direction, and not its size. The other quantities are unchecked. No measured shift was compared for Eu. No measured shift was compared for Rb.", "limits": "There is no silicon channel, gate metal or fixed charge, and the layer was put at the interface by hand. The potentials have no explicit long-range electrostatics. PET-MAD's energies favour large dipoles more than r²SCAN's do, so it probably exaggerates differences between layers. The slab's free faces can set its gap. The melt's height is fixed by an assumed volume for each oxide, which the added thickness mostly repeats.", "note": "This is one small glass. Its step scatters from glass to glass by 0.6 to 1.2 V, depending on the layer, so only the mean of many is a prediction. A state's shares are of its weight inside VASP's PAW spheres, and another division would give other shares.", "zero_of_the_shifts": "The blank only adds HfO₂ to HfO₂, which should shift nothing, yet its vacuum step lies 0.26 ± 0.05 V from that of the stack with no layer, for an unknown cause. So the zero of these shifts is unsure by about that much, and those from the blank were mostly more negative than the measured ones.", "threshold_shift_of_all_cells_V": {"mean": -1.35, "standard_error": 0.097, "cells": 124, "mean_from_the_stack_with_no_layer": -1.085}, "r2SCAN": {"vacuum_step_hafnia_less_silica_eV": -0.587, "slab_gap_eV": 4.34, "highest_filled_state_shares": {"O": 0.95, "Si": 0.0, "Hf": 0.05, "Rb": 0.0, "Eu": 0.0}, "lowest_empty_state_shares": {"O": 0.33, "Si": 0.09, "Hf": 0.16, "Rb": 0.05, "Eu": 0.37}, "threshold_shift_V": -1.115, "largest_force_left_eV_per_angstrom": 0.081, "dopants": {"Eu": {"effective_coordination_number": 4.93, "oxygen_bond_angstrom": 2.289, "share_of_its_oxygens_on_Si": 0.22, "share_of_its_oxygens_on_Hf": 0.78}, "Rb": {"effective_coordination_number": 5.85, "oxygen_bond_angstrom": 2.88, "share_of_its_oxygens_on_Si": 0.65, "share_of_its_oxygens_on_Hf": 0.39}}, "Si_O_Si_bridges": 45, "oxygens_on_one_Si": 6, "O_O_bonds": 0}, "structure_from_the_learned_potentials": {"cell_angstrom": [10.5, 10.5, 29.0], "elements": "O O O O O Si Si Si Si O Si Si O O O O O O O O Si Si O O Si Si O O O O Si O O Si Si O O Si O O Si Si Si Si O Si O O O O O O Si Si O O O Si O O O O O Si O O O O O Si O O Hf O Hf Hf Hf Hf O O O O O O O O O O O Hf O O O O O O O O O O O O O O Hf Hf Hf O O O O O Hf Hf Hf O O O O O Hf Hf Hf Hf Hf Hf O Hf O Hf Hf O O O O O Hf Hf O O Hf O O O Rb O O Eu Rb Eu O Eu O O Rb Eu O O O Rb", "tags": "0110100111100100111001010110001111000011111110111000011100000000001110012211112111212112212221211212122112122121212112121221222211221111212221121111111111111111", "positions_angstrom": [[1.5, 6.109, 8.567], [8.423, 1.355, 11.958], [10.285, 9.91, 11.805], [9.453, 1.032, 5.24], [5.751, 7.588, 11.76], [4.208, 8.184, 6.245], [9.647, 2.476, 6.035], [6.633, 8.807, 12.537], [0.524, 8.419, 11.668], [4.086, 10.1, 11.049], [7.94, 4.873, 9.445], [3.072, 6.487, 8.434], [7.533, 4.379, 7.936], [2.171, 0.992, 12.319], [8.498, 3.562, 5.622], [2.8, 2.696, 7.559], [2.138, 1.557, 9.782], [0.198, 2.507, 11.259], [3.59, 9.968, 13.873], [9.347, 2.106, 7.598], [7.524, 4.675, 6.35], [9.162, 2.896, 11.71], [7.769, 8.031, 7.679], [2.629, 3.494, 11.603], [6.704, 9.218, 7.709], [0.041, 6.786, 8.937], [9.18, 3.691, 13.059], [3.265, 4.152, 5.475], [8.193, 6.123, 5.966], [9.105, 8.671, 5.439], [1.779, 2.143, 11.23], [5.983, 10.29, 12.843], [9.156, 0.398, 9.713], [6.26, 1.35, 12.259], [9.963, 10.041, 5.752], [0.976, 9.902, 5.232], [5.645, 8.907, 6.524], [2.952, 1.328, 8.424], [6.339, 0.919, 10.628], [3.836, 3.752, 13.96], [5.265, 6.284, 10.817], [3.04, 10.07, 12.33], [8.881, 10.421, 11.213], [4.09, 3.68, 12.373], [9.322, 5.782, 9.438], [2.338, 2.895, 6.003], [7.841, 9.197, 11.479], [3.969, 6.611, 9.864], [6.652, 5.73, 10.056], [3.351, 7.867, 7.598], [0.69, 3.065, 5.87], [9.98, 10.101, 7.374], [4.397, 5.188, 6.113], [5.19, 10.495, 9.914], [5.897, 9.228, 9.153], [4.819, 5.049, 11.817], [5.934, 4.643, 5.91], [2.359, 10.478, 5.847], [3.961, 5.355, 7.681], [3.424, 9.337, 5.425], [2.252, 0.192, 7.479], [2.692, 1.472, 5.252], [4.458, 0.77, 8.688], [8.807, 7.499, 6.572], [10.143, 7.243, 7.435], [4.354, 6.725, 5.498], [0.299, 7.908, 10.078], [8.313, 3.645, 10.482], [4.888, 2.307, 12.012], [9.003, 0.622, 8.155], [7.481, 0.161, 7.726], [2.087, 8.815, 11.949], [3.859, 4.912, 23.339], [5.009, 3.161, 23.764], [8.072, 8.357, 19.663], [5.338, 10.201, 18.379], [0.134, 6.657, 18.554], [0.038, 9.987, 18.036], [10.259, 3.171, 23.768], [9.467, 5.099, 17.929], [3.949, 3.167, 19.749], [1.473, 3.173, 19.993], [2.567, 3.169, 23.715], [9.146, 10.249, 19.464], [5.33, 4.912, 21.95], [5.947, 7.015, 16.29], [6.699, 3.157, 20.111], [5.328, 8.414, 21.947], [10.256, 10.17, 23.763], [3.399, 4.413, 15.916], [7.814, 10.168, 23.713], [7.856, 8.418, 21.756], [5.33, 1.415, 21.945], [6.663, 1.409, 18.133], [2.564, 10.166, 23.71], [6.652, 10.165, 20.119], [4.18, 4.921, 17.859], [2.608, 1.421, 21.755], [9.248, 8.087, 17.915], [2.606, 8.419, 21.751], [9.409, 10.245, 16.437], [5.006, 10.164, 23.76], [5.004, 6.662, 23.762], [9.136, 2.951, 19.289], [5.514, 6.627, 18.268], [1.194, 10.17, 22.237], [2.643, 1.339, 19.569], [7.857, 4.916, 21.758], [10.255, 6.667, 23.764], [1.332, 8.376, 18.061], [7.812, 6.671, 23.713], [6.68, 4.828, 18.144], [6.448, 3.165, 22.238], [7.926, 1.42, 19.692], [1.198, 3.171, 22.239], [6.602, 1.983, 13.736], [6.728, 6.673, 19.998], [7.859, 1.42, 21.757], [1.161, 1.194, 18.045], [7.816, 3.168, 23.715], [2.886, 4.95, 19.64], [3.857, 8.414, 23.336], [9.107, 8.417, 23.341], [5.35, 3.09, 18.311], [6.444, 6.664, 22.239], [9.11, 4.917, 23.342], [2.563, 6.669, 23.706], [3.862, 1.414, 23.339], [1.458, 6.73, 20.153], [8.133, 4.816, 19.542], [6.445, 10.166, 22.238], [0.079, 8.419, 21.951], [3.929, 10.107, 19.844], [9.242, 6.613, 20.015], [4.068, 1.32, 18.03], [3.172, 6.291, 15.369], [9.111, 1.42, 23.342], [2.777, 8.427, 19.58], [0.08, 1.423, 21.952], [2.608, 4.914, 21.753], [1.193, 6.668, 22.235], [1.71, 3.478, 16.056], [5.692, 10.052, 16.174], [0.078, 4.918, 21.949], [1.132, 5.197, 13.527], [3.993, 6.696, 19.721], [10.488, 7.372, 12.688], [7.628, 8.822, 16.15], [7.373, 4.343, 15.335], [0.462, 3.358, 17.952], [5.025, 3.056, 16.247], [4.236, 8.122, 15.59], [6.701, 8.534, 18.202], [7.123, 8.278, 13.972], [8.279, 6.151, 12.46], [4.986, 1.235, 14.949], [1.587, 5.226, 18.142], [4.111, 8.45, 17.83], [1.427, 10.115, 20.089], [0.099, 1.214, 14.408]]}, "structure_after_r2SCAN": {"cell_angstrom": [10.5, 10.5, 29.0], "elements": "O O O O O Si Si Si Si O Si Si O O O O O O O O Si Si O O Si Si O O O O Si O O Si Si O O Si O O Si Si Si Si O Si O O O O O O Si Si O O O Si O O O O O Si O O O O O Si O O Hf O Hf Hf Hf Hf O O O O O O O O O O O Hf O O O O O O O O O O O O O O Hf Hf Hf O O O O O Hf Hf Hf O O O O O Hf Hf Hf Hf Hf Hf O Hf O Hf Hf O O O O O Hf Hf O O Hf O O O Rb O O Eu Rb Eu O Eu O O Rb Eu O O O Rb", "tags": "0110100111100100111001010110001111000011111110111000011100000000001110012211112111212112212221211212122112122121212112121221222211221111212221121111111111111111", "positions_angstrom": [[1.5, 6.109, 8.567], [8.378, 1.322, 11.916], [10.243, 9.882, 11.811], [9.453, 1.032, 5.24], [5.709, 7.57, 11.659], [4.208, 8.184, 6.245], [9.647, 2.476, 6.035], [6.611, 8.763, 12.404], [0.464, 8.387, 11.629], [4.074, 10.043, 10.972], [7.947, 4.846, 9.44], [3.072, 6.487, 8.434], [7.533, 4.379, 7.936], [2.191, 0.951, 12.242], [8.498, 3.562, 5.622], [2.8, 2.696, 7.559], [2.047, 1.48, 9.725], [0.185, 2.477, 11.271], [3.525, 9.814, 13.732], [9.347, 2.106, 7.598], [7.524, 4.675, 6.35], [9.138, 2.854, 11.698], [7.769, 8.031, 7.679], [2.656, 3.439, 11.415], [6.704, 9.218, 7.709], [0.03, 6.764, 8.924], [9.14, 3.637, 13.049], [3.265, 4.152, 5.475], [8.193, 6.123, 5.966], [9.105, 8.671, 5.439], [1.758, 2.1, 11.168], [5.969, 10.238, 12.741], [9.197, 0.406, 9.703], [6.282, 1.312, 12.164], [9.963, 10.041, 5.752], [0.976, 9.902, 5.232], [5.645, 8.907, 6.524], [2.952, 1.328, 8.424], [6.388, 0.828, 10.546], [3.787, 3.614, 13.77], [5.259, 6.253, 10.758], [2.997, 9.994, 12.208], [8.86, 10.392, 11.174], [4.105, 3.617, 12.21], [9.335, 5.735, 9.415], [2.338, 2.895, 6.003], [7.831, 9.153, 11.365], [3.951, 6.6, 9.845], [6.66, 5.709, 10.026], [3.351, 7.867, 7.598], [0.69, 3.065, 5.87], [9.98, 10.101, 7.374], [4.397, 5.188, 6.113], [5.19, 10.452, 9.872], [5.871, 9.175, 9.12], [4.813, 5.023, 11.745], [5.934, 4.643, 5.91], [2.359, 10.478, 5.847], [3.961, 5.355, 7.681], [3.424, 9.337, 5.425], [2.252, 0.192, 7.479], [2.692, 1.472, 5.252], [4.458, 0.77, 8.688], [8.807, 7.499, 6.572], [10.143, 7.243, 7.435], [4.354, 6.725, 5.498], [0.207, 7.901, 10.051], [8.311, 3.608, 10.463], [4.972, 2.311, 11.79], [9.003, 0.622, 8.155], [7.481, 0.161, 7.726], [2.038, 8.771, 11.786], [3.653, 4.631, 22.961], [4.803, 2.88, 23.386], [7.91, 8.074, 19.336], [5.172, 9.922, 18.076], [-0.041, 6.381, 18.196], [-0.072, 9.718, 17.805], [10.053, 2.89, 23.39], [9.255, 4.861, 17.571], [3.731, 2.882, 19.412], [1.27, 2.913, 19.617], [2.361, 2.888, 23.336], [8.947, 9.977, 19.147], [5.123, 4.632, 21.572], [5.757, 6.684, 16.006], [6.502, 2.868, 19.764], [5.122, 8.133, 21.569], [10.049, 9.889, 23.384], [3.24, 4.22, 15.68], [7.607, 9.887, 23.335], [7.649, 8.137, 21.378], [5.124, 1.135, 21.567], [6.492, 1.148, 17.782], [2.358, 9.885, 23.332], [6.45, 9.916, 19.766], [3.995, 4.678, 17.613], [2.402, 1.14, 21.377], [9.12, 7.862, 17.605], [2.4, 8.139, 21.372], [9.321, 10.127, 16.222], [4.8, 9.884, 23.382], [4.798, 6.382, 23.384], [8.918, 2.692, 18.942], [5.326, 6.361, 17.967], [0.988, 9.89, 21.859], [2.49, 1.078, 19.207], [7.651, 4.636, 21.38], [10.049, 6.386, 23.386], [1.181, 8.084, 17.721], [7.606, 6.39, 23.335], [6.49, 4.563, 17.849], [6.242, 2.884, 21.86], [7.746, 1.143, 19.337], [0.991, 2.89, 21.861], [6.547, 1.926, 13.652], [6.55, 6.399, 19.665], [7.653, 1.139, 21.379], [1.067, 0.898, 17.696], [7.61, 2.887, 23.337], [2.67, 4.681, 19.29], [3.651, 8.133, 22.958], [8.901, 8.137, 22.963], [5.184, 2.835, 18.038], [6.237, 6.384, 21.86], [8.904, 4.636, 22.964], [2.357, 6.389, 23.328], [3.656, 1.133, 22.96], [1.26, 6.43, 19.784], [7.95, 4.552, 19.204], [6.239, 9.885, 21.86], [-0.128, 8.139, 21.573], [3.712, 9.845, 19.493], [9.062, 6.339, 19.654], [3.927, 1.05, 17.676], [2.946, 6.064, 15.101], [8.905, 1.139, 22.964], [2.605, 8.142, 19.236], [-0.126, 1.142, 21.573], [2.402, 4.634, 21.375], [0.986, 6.388, 21.857], [1.615, 3.179, 15.688], [5.573, 9.788, 15.953], [-0.128, 4.638, 21.571], [1.086, 5.068, 13.261], [3.79, 6.432, 19.407], [10.459, 7.346, 12.67], [7.594, 8.678, 15.926], [7.258, 4.205, 15.168], [0.253, 3.061, 17.556], [4.887, 2.921, 16.02], [4.089, 7.892, 15.266], [6.53, 8.246, 17.912], [7.112, 8.172, 13.794], [8.245, 6.078, 12.451], [4.878, 1.058, 14.827], [1.408, 4.965, 17.746], [3.96, 8.178, 17.542], [1.208, 9.829, 19.719], [0.172, 1.061, 14.315]]}, "run_times": ["melt and quench of 2 cells with the learned potential PET-MAD, 64 runs (160 atoms): 1,997 to 6,272 s each on 4 vCPUs (AMD EPYC, Intel Xeon).", "r²SCAN relaxation in VASP, 124 runs (160 atoms): 859 to 5,820 s each on 16 vCPUs (AMD EPYC, Intel Xeon).", "HSE06 single point in VASP, 4 runs (160 atoms): 1,174 to 1,704 s each on 16 vCPUs (AMD EPYC).", "r²SCAN relaxation in VASP, with no result as it passed its time limit: 24,004 s on 16 vCPUs (AMD EPYC)."]}